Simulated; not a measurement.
{"property": "adsorption energy", "adsorbate": "SiI4", "adsorbate_name": "silicon tetraiodide", "adsorbate_formula": "I4Si", "surface": "bare NiAl(110)", "series": ["Adsorption of the compounds SiX4 on bare NiAl(110), changing the ligands", "Adsorption of SiI4 on bare silicides and aluminides, changing the compound"], "definition": "The energy of the slab with one adsorbate, less those of the relaxed clean slab and the free adsorbate, so that a negative one means binding. It has no zero-point, thermal or spin–orbit term.", "method": "Plane-wave PAW DFT in our DFT code, with a dipole correction and Gaussian smearing of 0.2 eV, extrapolated to none. r²SCAN+rVV10 relaxed the slabs at a cutoff of 570 eV with a shifted 2×2 mesh, and their energies are single points with a Γ-centred 3×3 mesh. rev-vdW-DF2 and vdW-DF2 each relaxed the lowest structure and its references again, with no search of its own (so a looser form may be lower in it) and with the slab scaled to its own lattice, at 510 eV (570 for vdW-DF2). VASP 6.6.1 repeated the main single points at 600 eV, from two starts of the spins and with a free moment. Its slabs had real-space projectors, and each of their starts began with a rough run in RPBE. The free adsorbate is in a box, at Γ with 0.01 eV of smearing. Our DFT code's cutoffs are the middle of a smooth edge, and its single points have its search for lower electronic states. The slab's runs have no spin.", "slab": "The slab was cut from the bulk crystal, with 4 atomic layers. The lowest 2 are held at the bulk's places. Its cell has 32 Ni and 32 Al, and one adsorbate on one side, which is 1.08 per nm².", "search": "The learned potential PET-MAD with D3 and another learned potential proposed poses from 208 starts and 48 further moves. DFT took a few steps in 11 trials, and went on to relax 6. The search was for the whole molecule, and didn't look for its reactions, whose products may lie much lower. Starts were put in contact, so a barrier may lie between the gas and a structure here.", "known_errors": "Against 16 measured energies of NH₃ and small organic molecules on Cu, Ag, Au and Pt, r²SCAN+rVV10 failed our check. It missed them by 0.22 eV on average (31% of their mean), always binding too strongly, and changes between like cases by 0.22 eV (42%). The other methods' errors in the energies were 11% in rev-vdW-DF2, 34% in vdW-DF2 and 55% in RPBE (4 cases). None of those adsorbates had Si. Against the RPA on its own structures, on Cu, Ru, Mo and TiN, r²SCAN+rVV10 bound molecules more strongly by 0.42 eV on average (44%, in 38 cases), and atoms and radicals by 0.45 eV (12%, in 17). rev-vdW-DF2 did so by 21% and 13%. In 70 random cases, two searches that were at least as thorough as this one differed by over 0.05 eV in five (by up to 1.2 eV, or about 50%), and in a sixth only one of them found a minimum with the molecule whole. So a lower structure is missed in a few per cent or more. In 25 cases, 1.3 to 2 times the area moved the energy by 0.02 eV on average (1%), and 0.19 at most. On ten metallic faces two more held layers moved CO's and O's energies by 0.06 eV on average (2%), and by 0.13 at most.", "adsorption_energy_eV": {"r²SCAN+rVV10": -0.73, "rev-vdW-DF2": null, "vdW-DF2": -0.54, "r²SCAN+rVV10 in VASP": -0.72}, "why_null": {"rev-vdW-DF2": "It didn't keep this form in that functional. It is split into I3Si (bonded to the surface's Al and Ni) and I (bonded to the surface's Al and Ni). Within the adsorbate 1 I–Si bond opened."}, "agreement": "The 2 functionals agree on the sign. They span 0.19 eV, or 26% of r²SCAN+rVV10's value.", "lower_product_from_another_start": {"about": "So in r²SCAN+rVV10 the whole adsorbate is at best metastable. The barrier to this wasn't calculated and may be high, and other products may lie lower.", "binding": "It is split into Si (bonded to the surface's Al and Ni) and 4 × I (bonded to the surface's Al and Ni). Within the adsorbate 4 I–Si bonds opened.", "energy_from_the_same_zero_eV": {"r²SCAN+rVV10": -3.71, "rev-vdW-DF2": -3.38, "vdW-DF2": -1.67}}, "log10_of_the_desorption_rate_per_s": {"about": "Only an estimate, which takes the binding energy for the barrier. Its prefactor of 1e16 per second is assumed, and could be off by two or three powers of ten. Each 0.1 eV of error in the energy is about another, and r²SCAN+rVV10 mostly binds too strongly, so the true rate is probably higher, and may lie outside the range. A reaction may come first.", "150 °C": {"r²SCAN+rVV10": 7, "range_over_the_functionals": [7, 10]}, "300 °C": {"r²SCAN+rVV10": 10, "range_over_the_functionals": [10, 11]}}, "in_r²SCAN+rVV10": {"geometry": {"about": "A bond here is a distance within 0.4 Å of the sum of two covalent radii, or 0.3 Å with H.", "binding": "1 of its I is bonded to 1 Ni of the surface.", "bonds_to_the_surface": {"adsorbate I (which had bonds to 1 Si) to surface Ni": {"ang": [2.66], "bond_index_ICOBI": [0.17]}}, "height_of_its_lowest_I_over_the_outermost_Al_and_Ni_ang": 2.59, "its_most_changed_bonds_free_and_adsorbed_ang": {"I–Si": [[2.438, 2.577], [2.438, 2.452], [2.438, 2.45], [2.438, 2.449]]}, "largest_move_in_the_slab_but_for_H_ang": {"Ni": 0.15}, "shortest_distance_to_its_periodic_images_ang": 6.58}, "parts_of_the_energy_eV": {"straining_the_slab": 0.12, "straining_the_adsorbate": 0.1, "joining_the_two_in_those_shapes": -0.95}, "rVV10's_term_within_the_whole_eV": -0.55, "bader_charges_e": {"net_on_the_adsorbate's_atoms": -0.11, "at_its_closest_bonds_before_and_after": {"adsorbate I (which had bonds to 1 Si)": [-0.51, -0.3], "surface Ni": [-1.81, -1.45]}}, "dipole_of_the_free_adsorbate_debye": 0.02, "work_function_clean_and_covered_eV": [4.87, 4.38], "d_band_centre_of_the_clean_site_from_the_fermi_level_eV": {"Ni": -1.65}, "vibrations": {"about": "Harmonic and unscaled. The slab is fixed but for atoms bonded to the adsorbate (unless 6.5 or more times as heavy as their partner), so some modes are partly the slab's. The zero-point change is with all of it fixed. The adsorbed list has only modes with over 12% of their kinetic energy on the adsorbate, so it may lack the I–Ni stretching against the surface, in which mostly the slab's lighter atom moves. Modes against the surface are rough, and those under 100 cm⁻¹ aren't listed.", "free_per_cm": [404, 402, 402, 168], "adsorbed_per_cm": [395, 382, 325, 132], "change_of_zero_point_energy_on_adsorption_eV": 0.0}, "other_relaxed_structures": [{"binding": "No atom of it is within bonding distance of the surface, and it has no ordinary hydrogen bond.", "energy_from_the_same_zero_eV": -0.66}], "structure": {"about": "In Å, from the slab's nearest atom, with z along the outward normal.", "cell_ang": [[11.43, 0.0, 0.0], [-5.715, 8.082, 0.0], [0.0, 0.0, 27.0]], "adsorbate": ["Si -1.20 -0.05 4.19", "I -2.57 1.93 3.74", "I -2.47 -2.09 3.70", "I 0.78 0.01 2.54", "I -0.37 -0.06 6.49"], "nearest_atoms_of_the_slab": ["Ni 0.00 0.00 0.00", "Al 1.45 2.07 -0.01", "Al 1.45 -2.07 -0.01", "Ni 2.86 0.00 -0.15", "Al -1.47 -2.04 0.01", "Al -1.47 2.04 0.02", "Al -4.31 2.02 0.05", "Al -4.31 -2.02 0.04", "Ni -2.87 -4.03 -0.16", "Ni -2.89 0.00 -0.16"]}}, "as_the_other_functionals_relaxed_it": {"vdW-DF2": {"lattice_longer_by_percent": 2.8, "binding": "No atom of it is within bonding distance of the surface, and it has no ordinary hydrogen bond.", "distance_from_its_I_to_Al_ang": 4.0}}, "orbital_levels_from_the_vacuum_eV": {"about": "An empty level within 1.2 eV of the vacuum is left out.", "r²SCAN+rVV10": {"free_adsorbate": {"highest_filled": -6.88, "lowest_empty": -3.25}}}, "runs_below": "They are those on the slab with its adsorbate, and any that ran out of memory. The references' had like inputs, and are left out with their warnings. The first steps were stopped after six on purpose, which our DFT code can call a failure.", "run_times": ["relaxations with a learned potential, and not DFT (69 atoms): 19 s on one shared H100.", "search for poses with the learned potential PET-MAD-S 1.6.0 and D3 (69 atoms): 483 s on 16 vCPUs (Intel Xeon).", "r²SCAN+rVV10 first steps from several poses in our DFT code, 4 runs (69 atoms): 116 to 714 s each on 8 vCPUs (AMD EPYC, Intel Xeon).", "r²SCAN+rVV10 relaxation in our DFT code, 4 runs (69 atoms): 46 to 117 s each on 8 vCPUs (AMD EPYC, Intel Xeon).", "r²SCAN+rVV10 forces at displaced structures, for vibrations, in our DFT code (69 atoms): 1,322 s on 8 vCPUs (AMD EPYC).", "r²SCAN+rVV10 single point in our DFT code, 5 runs (69 atoms): 241 to 470 s each on 8 vCPUs (AMD EPYC, Intel Xeon).", "rev-vdW-DF2 relaxation in our DFT code, 2 runs (69 atoms): 276 to 1,332 s each on 8 vCPUs (Intel Xeon).", "rev-vdW-DF2 single point in our DFT code, 2 runs (69 atoms): 112 to 131 s each on 8 vCPUs (Intel Xeon).", "vdW-DF2 relaxation in our DFT code, 2 runs (69 atoms): 311 to 361 s each on 8 vCPUs (AMD EPYC).", "vdW-DF2 single point in our DFT code, 2 runs (69 atoms): 68 to 114 s each on 8 vCPUs (AMD EPYC)."]}